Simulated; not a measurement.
{"formula": "K2Pt(H2O2)(CN)4", "space_group": "C2/c", "property": "relaxed structure and formation energy", "method": {"name": "r²SCAN", "program": "dft", "known_error": "On compounds other than oxides and halides in our tests, it missed measured formation enthalpies by 0.06 eV per atom and volumes by 1.6% on average. Its competing phases and elements may have used any of our builds. Put on one zero, their energies agreed within 0.13 meV per atom in nine of ten, but about one magnetic run in fifty ended in another state."}, "notes": ["A learned potential took the relaxation's first steps, and DFT finished it. No distortion of lower symmetry was looked for, except any that an order of spins or orbitals brings, so the crystal may be unstable against one.", "The values with spin–orbit coupling rest on a further run, with no atom moved. All the others leave it out.", "The hull is built from a list of measured and predicted phases of these elements, in the same method. Most of those were relaxed by a learned potential and then loosely by DFT, which in a few left the potential's cell as it was.", "In our tests the cohesive energies of 22 transition metals missed by 0.4 eV per atom on average, and a compound carries its elements' errors in proportion.", "A label such as C1 counts that element's sites, in the structure's order.", "Our list of phases has no other structure of this formula, so none was compared.", "In our tests on compounds of Rh, Ir, Pd, Pt or Au with oxygen or a halogen, the gap in r²SCAN was typically 30 to 50% narrower than HSE06's, which may itself be too wide.", "With spin–orbit coupling a gap in r²SCAN is usually too narrow, so it needn't be nearer the real one than the gap without."], "structure": {"cell": {"a": 13.403, "b": 11.192, "c": 6.532, "beta": 105.38}, "sites": [["K", "8f", 0.1666, 0.358, 0.1994], ["Pt", "4a", 0, 0, 0], ["C", "8f", 0.0537, 0.1651, 0.5182], ["C", "8f", 0.1429, 0.0634, 0.0742], ["O", "8f", 0.0558, 0.4442, 0.7903], ["N", "8f", 0.0839, 0.2629, 0.5251], ["N", "8f", 0.2267, 0.1014, 0.1172], ["H", "8f", 0.0757, 0.3838, 0.6977]], "relaxed_in": "r²SCAN", "before_relaxation": {"source": "a calculated one from the Open Quantum Materials Database", "space_group": "C2/c", "cell": {"a": 13.327, "b": 11.114, "c": 6.382, "beta": 105.57}, "sites": [["K", "8f", 0.1697, 0.3559, 0.2067], ["Pt", "4a", 0, 0, 0], ["C", "8f", 0.0558, 0.166, 0.5212], ["C", "8f", 0.1436, 0.0647, 0.0729], ["O", "8f", 0.0566, 0.4494, 0.7947], ["N", "8f", 0.088, 0.2648, 0.5328], ["N", "8f", 0.2289, 0.1032, 0.1154], ["H", "8f", 0.0783, 0.3866, 0.7019]]}}, "values": {"formation_energy_eV_per_atom": -0.344, "energy_above_hull_meV_per_atom": 330, "cohesive_energy_eV_per_atom": 4.83, "band_gap_eV": 1.75, "gap_is_direct": true, "least_direct_gap_eV": 1.75, "density_g_per_cm3": 2.89, "volume_Å3_per_atom": 15.75, "magnetic_order": "none", "formation_energy_with_spin_orbit_eV_per_atom": -0.341, "band_gap_with_spin_orbit_eV": 1.61, "least_direct_gap_with_spin_orbit_eV": 1.61, "dimensions_of_bonding": 3, "is_polar": false, "nearest_neighbours_Å": {"O–H": 0.99, "C–N": 1.16, "Pt–C": 1.98, "K–O": 2.82}, "neighbours": {"K": "2 O at 2.82 and 2.86 Å and 6 N at 2.85 to 3.61 Å [3 more N at 4.34 to 4.46 Å]", "Pt": "4 C at 1.98 Å [PtC₄ square]", "C1 and C2": "1 N at 1.16 Å and 1 Pt at 1.98 Å (N–C–Pt 179 to 180°)", "O": "1 H at 0.99 Å, 1 O at 1.45 Å and 2 K at 2.82 and 2.86 Å", "N1": "1 C at 1.16 Å and 3 K (1 at 2.85, 1 at 3.46 and 1 at 3.61 Å)", "N2": "1 C at 1.16 Å and 3 K (1 at 2.85, 1 at 3.07 and 1 at 3.16 Å)", "H": "1 O at 0.99 Å, facing 1 N at 1.78 Å (O–H···N 168°)"}, "shortest_distances_of_other_pairs_Å": {"Pt–Pt": 3.27, "K–C": 3.39}, "lowest_mixture_of_other_formulas": [{"formula": "KCON", "space_group": "R-3c", "share_of_atoms": 0.533, "formation_energy_eV_per_atom": -1.138, "structure_is_from": "our own calculations"}, {"formula": "C3H6N6", "space_group": "P2_1/c", "share_of_atoms": 0.333, "formation_energy_eV_per_atom": -0.2}, {"formula": "C", "share_of_atoms": 0.067}, {"formula": "Pt", "share_of_atoms": 0.067}], "energy_above_that_mixture_meV_per_atom": 330}, "notes_on_the_results": {"notes": ["The formation energy is relative to bcc K, fcc Pt, graphite, O₂ molecules, N₂ molecules and H₂ molecules.", "No moments survive from a start with parallel spins.", "The band gap is direct, at Γ."]}, "run_times": {"relaxation_and_ground_state": ["The learned potential PET-MAD, first guess at the structure, which DFT may not use (30 atoms): 11 s on 4 vCPUs (Intel Xeon).", "r²SCAN single point, 2 runs (30 atoms): 9 s (24 k-points, spin-polarised) and 12 s (90 k-points) on 16 vCPUs (AMD EPYC).", "r²SCAN single point (30 atoms, 12 k-points): 11 s on 4 vCPUs (AMD EPYC).", "r²SCAN relaxation (30 atoms, 24 k-points, 7 steps): 15 s on 16 vCPUs (AMD EPYC).", "r²SCAN single point with band energies (30 atoms, 24 k-points, bands at 80 k-points): 15 s on 16 vCPUs (AMD EPYC).", "r²SCAN single point with band energies (30 atoms, 24 k-points, bands at 5 k-points): 16 s on 4 vCPUs (AMD EPYC).", "r²SCAN+SOC single point with band energies, 2 runs (30 atoms, 12 k-points): 15 s (bands at 10 k-points) and 15 s (with a search for the band edges over many further k-points) on 16 vCPUs (AMD EPYC).", "Together these used 24 vCPU-minutes."]}}